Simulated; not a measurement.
{"title": "GaCl(g) → GaCl*, on InN(10-10)", "sort": "adsorption of a growth species", "process": "epitaxy on InN from the vapour, or its doping, pretreatment or contamination", "equation": "GaCl(g) → GaCl*", "surface": "InN(10-10): the unreconstructed m-plane. It is clean. In the equation, * marks a group on the surface.", "molecules": ["gallium monochloride"], "series": [{"series": "adsorption of a growth species, as the crystal changes (reaction: GaCl(g) → GaCl*; face: (10-10); cover: none)", "what_changes": "the crystal", "here": "InN"}, {"series": "adsorption of a growth species, as the reaction changes (crystal: InN; face: (10-10); cover: none)", "what_changes": "the reaction", "here": "GaCl(g) → GaCl*"}, {"series": "adsorption of a growth species, as the face changes (reaction: GaCl(g) → GaCl*; crystal: InN; cover: none)", "what_changes": "the face", "here": "(10-10)"}], "method": {"slab": "The slab has 6 atomic layers, and was built at the bulk's r²SCAN+rVV10 lattice constants. Its lowest two layers are held, as is the underside's ending of H. The top's reconstruction and cover were chosen, and weren't tested against others. For this record DFT relaxed all but the 48 held atoms of the slab's 112 (In₄₈N₄₈H₁₆), in a periodic cell of 14.15 by 11.41 Å at 90° (1.61 nm²) that is 25 Å high.", "dft": "Plane-wave PAW DFT in our DFT code, with a cutoff of 510 eV (around which the plane waves fade out), a 2×2 mesh of k-points shifted from Γ by 0.5 and 0.5 of a step, Gaussian smearing of 0.02 eV and a dipole correction. Each gas is one molecule in a box, at the same cutoff. Structures were converged on r²SCAN+rVV10's own forces, to 0.03 eV/Å unless a doubt says otherwise, by our optimiser, in which a learned potential only chooses the next point. Each energy is then a single point with a search for lower electronic states, magnetic ones included. The values in HSE06-D3(BJ), rev-vdW-DF2 and RPBE are such single points on r²SCAN+rVV10's structures, and not those methods' own minima or saddles. RPBE has no dispersion term, so can put a state that dispersion binds, as it does a large adsorbed molecule, far too high.", "search": "Where a state's sites or forms were searched, that was done with the potential PET-MAD (PET-MAD-S 1.6, learned from r²SCAN without spin), with D3(BJ) added. DFT relaxed the lowest few, and its lowest is given, passing over any that were seen to have split or swapped atoms. A lower form may exist."}, "known_errors": ["This sort of step hasn't been checked against measurements. Where 17 of our saddles' energies from the gas were set against experiments, mostly for small molecules on silicon and metals, r²SCAN+rVV10 was off by 0.38 eV on average (70% of their mean size), and too low in 16. On the same structures the error was 0.30 eV (55%) in rev-vdW-DF2, 0.28 eV (51%) in RPBE.", "On our structures, mostly of non-metals, VASP's single points repeated 133 of r²SCAN+rVV10's barriers to 0.008 eV on average (1% of their mean size), and 159 reaction energies to 0.012 eV (1%). A finer k-mesh moved such values by under 0.01 eV on average (under 1%), and by 0.17 eV at most.", "Energies are electronic ones, extrapolated to no smearing, with no zero-point, thermal or entropy terms and no spin–orbit coupling. They hold for this slab and coverage, and the slab's size wasn't varied for this case."], "values": [{"quantity": "adsorption energy", "definition": "The energy with the molecule in the lowest place that was found, less that of the surface and the molecule apart, so it's negative where it binds. No path from the gas was calculated.", "eV": {"r²SCAN+rVV10": -2.38, "HSE06-D3(BJ)": -2.45, "rev-vdW-DF2": -1.99, "RPBE": -1.4}, "agreement": "The slab's 3 methods with dispersion agree on the sign, and span 0.46 eV, or 19% of r²SCAN+rVV10's value. RPBE, without dispersion, has the same sign as r²SCAN+rVV10."}], "states": {"about": "All of these are r²SCAN+rVV10's, unless a key names another method. An atom's number is its place in the cell, and a bonded neighbour is any atom within about 1.3 times the sum of the covalent radii, which at a saddle can be a mere contact. A slab's gap and edges are those of the whole thin slab at its k-points, surface states and underside included, so they aren't the material's own. Those points omit Γ, so they can overstate even the slab's gap, and serve only to compare states. Where a molecule has no bound empty level, its LUMO is a state of its box. The dipole is the whole cell's, and is positive where its positive end is on top.", "each": [{"state": "the surface", "formula": "In₄₈N₄₈H₁₆", "forms_relaxed_by_dft": 1, "gap_eV": {"r²SCAN+rVV10": 1.18, "HSE06-D3(BJ)": 1.79}, "band_edges_from_the_vacuum_eV": {"r²SCAN+rVV10": {"highest_filled": -5.41, "lowest_empty": -4.24}, "HSE06-D3(BJ)": {"highest_filled": -5.73, "lowest_empty": -3.94}}, "dipole_e_Å": 0.52}, {"state": "GaCl in the gas", "formula": "GaCl", "bonded_neighbours_Å": {"Ga1": "Cl2 2.20", "Cl2": "Ga1 2.20"}, "bader_charges_e": {"Ga1": 0.65, "Cl2": -0.65}, "homo_lumo_gap_eV": {"r²SCAN+rVV10": 4.64, "HSE06-D3(BJ)": 5.15}}, {"state": "GaCl on the surface", "formula": "GaIn₄₈N₄₈H₁₆Cl", "forms_relaxed_by_dft": 2, "bonded_neighbours_Å": {"Ga113": "N6 1.97, Cl114 2.56", "Cl114": "In10 2.49, Ga113 2.56"}, "bader_charges_e": {"Ga113": 0.64, "Cl114": -0.66}, "gap_eV": {"r²SCAN+rVV10": 1.06, "HSE06-D3(BJ)": 1.64}, "band_edges_from_the_vacuum_eV": {"r²SCAN+rVV10": {"highest_filled": -5.56, "lowest_empty": -4.5}, "HSE06-D3(BJ)": {"highest_filled": -5.87, "lowest_empty": -4.23}}, "dipole_e_Å": 0.24, "positions_Å": "N6 5.31 4.94 14.85; In10 5.31 8.69 14.78; Ga113 5.33 5.02 16.82; Cl114 5.30 7.57 17.00"}]}, "run_times": ["relaxations with the learned potential PET-MAD and D3(BJ) (114 atoms): 147 s on 8 vCPUs (AMD EPYC).", "r²SCAN+rVV10 relaxation in our DFT code, with the learned potential PET-MAD choosing the steps, 3 runs (112 to 114 atoms): 134 to 321 s each on 16 vCPUs (AMD EPYC, Intel Xeon).", "r²SCAN+rVV10 single point in our DFT code, with a search for lower electronic states, 3 runs (112 to 114 atoms): 262 to 428 s each on 16 vCPUs (Intel Xeon).", "rev-vdW-DF2 single point in our DFT code, with a search for lower electronic states, 2 runs (112 to 114 atoms): 334 to 751 s each on 16 vCPUs (Intel Xeon).", "RPBE single point in our DFT code, with a search for lower electronic states, 2 runs (112 to 114 atoms): 131 to 467 s each on 16 vCPUs (AMD EPYC, Intel Xeon).", "HSE06-D3(BJ) single point in our DFT code, with a search for lower electronic states, 2 runs (112 to 114 atoms): 26 to 31 s each on one H100.", "r²SCAN+rVV10 relaxation of a molecule in our DFT code, with the learned potential PET-MAD choosing the steps (2 atoms): 15 s on 8 vCPUs (AMD EPYC).", "r²SCAN+rVV10 single point of a molecule in our DFT code, with a search for lower electronic states (2 atoms): 13 s on 8 vCPUs (AMD EPYC).", "rev-vdW-DF2 single point of a molecule in our DFT code, with a search for lower electronic states (2 atoms): 8 s on 8 vCPUs (AMD EPYC).", "RPBE single point of a molecule in our DFT code, with a search for lower electronic states (2 atoms): 5 s on 8 vCPUs (AMD EPYC).", "HSE06-D3(BJ) single point of a molecule in our DFT code, with a search for lower electronic states (2 atoms): 11 s on 8 vCPUs (AMD EPYC).", "ωB97M-V single point of a molecule in our DFT code, with a search for lower electronic states (2 atoms): 25 s on 8 vCPUs (AMD EPYC)."]}